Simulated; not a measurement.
{"formula": "LaSeS", "space_group": "P2_1/c", "property": "electric field gradients and quadrupole couplings", "method": {"name": "r²SCAN", "program": "our DFT code", "known_error": "In our tests on 74 crystals, 83 quadrupole couplings of various elements lay typically 10% from the measured ones, and within 25% four times in five, though small ones can be far off."}, "notes": ["The gradients are for atoms at rest. Vzz is the tensor's principal value of largest size. A coupling is the size of eQVzz/h, for the isotope's tabulated quadrupole moment Q (Stone, IAEA, INDC(NDS)-0833, 2021)."], "caution": "The crystal's structure or ground state is in some doubt; see the notes after the results.", "values": {"sites": {"La": {"Vzz_1e21_V_per_m2": -5.83, "asymmetry": 0.64, "Vzz_axis": "at 27° to its shortest bond (to S)", "isotope": "139La", "quadrupole_coupling_size_MHz": 29.1, "highest_NQR_line_MHz": 5.96}, "Se": {"Vzz_1e21_V_per_m2": 44.0, "asymmetry": 0.07}, "S": {"Vzz_1e21_V_per_m2": -3.1, "asymmetry": 0.56, "isotope": "33S", "quadrupole_coupling_size_MHz": 5.2, "highest_NQR_line_MHz": 2.73}}}, "structure": {"cell": {"a": 8.403, "b": 4.189, "c": 8.397, "beta": 90.19}, "sites": [["La", "4e", 0.2142, 0.2162, 0.3724], ["Se", "4e", 0.4976, 0.6779, 0.3829], ["S", "4e", 0.1336, 0.7389, 0.126]], "relaxed_in": "r²SCAN", "starting_structure": "a calculated one from the Materials Project"}, "ground_state": {"method": "r²SCAN", "program": "our DFT code", "energy_above_hull_meV_per_atom": 0, "magnetic_order": "none"}, "repeats": [{"of": "a calculation of field gradients", "report": ["Electric field gradients at La, by VASP in r²SCAN, for the crystal at rest. Vzz is the tensor's principal value of largest size, in 10²¹ V/m², and η its asymmetry. C_Q is the size of eQVzz/h, for ¹³⁹La, which has spin 7/2 and Q = +206 mb. Every atom is held where it was in our DFT code's calculation of the field gradients.", "La: Vzz = −5.51 at 28° to its shortest bond (to S) and η = 0.63, so ¹³⁹La has C_Q = 27.4 MHz and its highest NQR line at 5.63 MHz.", "Vzz at other sites: Se +42.8, S −2.98.", "In our tests in r²SCAN, gradients of over 10²¹ V/m² differed between the two codes by 2.5% in the median, and by 14% or more at one site in ten.", "The number of sites follows from the structure, which the repeat holds, so it isn't checked."]}], "notes_on_the_results": {"notes": ["The remaining notes are on the crystal's structure and ground state.", "In r²SCAN, a gap as narrow as this crystal's is often half the real one, or less."]}, "run_times": {"this_property": ["Our DFT code, r²SCAN single point with electric field gradients (12 atoms, 150 k-points): 26 s on 4 vCPUs (Intel Xeon)."]}}